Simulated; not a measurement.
{"property": "binding energies and charge levels of a defect pair", "host": "β-Ga₂O₃", "formula": "Ga2O3", "space_group": "C2/m", "defect": "Al on a site of Ga next to Zn on a site of Ga", "symbol": "Al_Ga–Zn_Ga", "method": "The defects' values and the gaps are calculated by DFT, and not measured. The main ones are the hybrid HSE06's, with PBE0's and r²SCAN's beside them where those were obtained. The program is the DFT code, a plane-wave PAW code, at 420 eV, with one mean-value k-point in each supercell. In every functional the cell is held at r²SCAN's lattice, and the host's sites and the distances between them are r²SCAN's. At each charge r²SCAN relaxed many starts in the small cell (sites, bonds made or broken, spins and random moves), and the best of those in the main cell. HSE06 then relaxed the best few at the charges that might be stable, with further starts where a carrier might settle on one atom. PBE0, whose gap is wider, relaxed HSE06's lowest states again. Charged cells have Kumagai and Oba's correction (Phys. Rev. B 89, 195205), by our own code, with the static permittivity. Band edges are the perfect crystal's in the same functional, a hybrid's from a coarse mesh plus r²SCAN's change to a fine one, and they aren't shifted to the measured gap. As a check of the size, r²SCAN's lowest structures were relaxed again in the large cell. There is no spin–orbit coupling, dispersion term or vibrational energy. Each run's spin is collinear and fixed. Open shells with no net spin were tried only on dangling bonds in a covalent crystal, or where some moments had turned over by themselves. Holes on separate anions were mostly tried only with parallel spins, so their net spin is undecided.", "known_error": "Against 60 measured levels of pairs, most of them in Si and none a deep one in an oxide, this method's HSE06 missed by 0.09 eV on average and by at most 0.42, so close levels or spins may be in the wrong order, and 14 of the 60 came out metastable or at or beyond a band's edge. Against 18 measured binding energies HSE06 missed by 0.21 eV on average and by at most 0.74, nearly always binding too strongly. Other functionals' values weren't checked against measurements. Levels in wide-gap oxides and nitrides are probably less sure, since they move with the share of exact exchange. The large cell moved about 95% of r²SCAN's levels and bindings by 0.09 eV or less, though it tends to move a layered host's further. Searching 61 defects again, with three times the random moves, found a lower state in HSE06 for 5 of them, by 0.2 to 0.5 eV, and at 7 of 183 stable charges.", "definitions": "The two parts are nearest neighbours of their kinds of site, and an interstitial lies beside its partner or on an atom beside it. A binding energy is the separate parts' energy less the pair's, so it's positive where they attract. At a fixed charge the parts share it in the cheapest way that their counted states allow, which may leave a hole (h⁺) or an electron (e⁻) to the crystal. At a given Fermi level each has its own stable charge, and electrons come and go at that level. A neutral defect is the lowest of its neutral state and its charged ones with their carriers given to the crystal, at the band's edge or self-trapped. Each charge has the lowest sites, shape and spin that were found for it, so a level may join states on unlike sites. Levels are thermodynamic. Stable charges, structures and unlabelled values are HSE06's. A level at or just beyond an edge is of a localised state, and may lie inside the real gap, above all where HSE06's is too narrow. Another functional's values are for the same charges, from its own valence band, and may lie outside its own gap. They're left out where no such state was obtained in it, or its lowest isn't counted. A state isn't counted if a carrier has over 30% of its weight spread on the far half of the atoms, so shallow, hydrogen-like levels are missing, and such a donor or acceptor shows as charged across the gap. Nor is one in which the host breaks down at an extreme charge, by joining its anions with more holes than the parts bring or by further atoms leaving their sites, though most that have a milder charge's shape do count, as do most pairs with v_O at +2. Such states weren't searched in full. A state's energy is its cell's less the perfect cell's, with its electrons exchanged at the valence band's top and no reservoir for its atoms. Its nearest atoms are in Å from its middle. An atom's moment is the spin in its share of the cell, which can be a neighbour's dangling bond's. A small v is a vacancy.", "band_gap_eV": {"HSE06": 4.18, "PBE0": 4.9, "r2SCAN": 3.03}, "binding_energies": {"at_fixed_charge": [{"reaction": "Al_Ga(0) + Zn_Ga(+1) → Al_Ga–Zn_Ga(+1)", "binding_eV": {"HSE06": 0.03, "PBE0": 0.03, "r2SCAN": 0.04, "r2SCAN_in_the_large_cell": 0.04}}, {"reaction": "Al_Ga(0) + Zn_Ga(0) → Al_Ga–Zn_Ga(0)", "binding_eV": {"HSE06": 0.01, "PBE0": 0.0, "r2SCAN": 0.03, "r2SCAN_in_the_large_cell": 0.03}}, {"reaction": "Al_Ga(0) + Zn_Ga(-1) → Al_Ga–Zn_Ga(-1)", "binding_eV": {"HSE06": 0.03, "PBE0": 0.03, "r2SCAN": 0.03, "r2SCAN_in_the_large_cell": 0.03}}], "by_fermi_level_in_HSE06": [{"fermi_level": "the host's own trapped hole's", "reaction": "Al_Ga(0) + Zn_Ga(+1) → Al_Ga–Zn_Ga(+1)", "binding_eV": {"HSE06": 0.03}}, {"fermi_level": "mid-gap", "reaction": "Al_Ga(0) + Zn_Ga(-1) → Al_Ga–Zn_Ga(-1)", "binding_eV": {"HSE06": 0.03}}, {"fermi_level": "the conduction band's bottom", "reaction": "Al_Ga(0) + Zn_Ga(-1) → Al_Ga–Zn_Ga(-1)", "binding_eV": {"HSE06": 0.03}}], "between_neutral_defects_in_HSE06": {"binding_eV": {"HSE06": 0.01}, "with_their_carriers_in_the_crystal": []}}, "stable_charges_in_HSE06": [1, 0, -1], "charge_transition_levels": [{"transition": "(+1/0)", "above_valence_band_eV": {"HSE06": 0.69, "PBE0": 1.07, "r2SCAN": -0.01, "r2SCAN_in_the_large_cell": 0.0}, "below_conduction_band_in_HSE06_eV": 3.5}, {"transition": "(0/-1)", "above_valence_band_eV": {"HSE06": 0.96, "PBE0": 1.34, "r2SCAN": 0.4, "r2SCAN_in_the_large_cell": 0.41}, "below_conduction_band_in_HSE06_eV": 3.23}], "parts_alone": {"Al_Ga": {"stable_charges_in_HSE06": [0], "charge_transition_levels": []}, "Zn_Ga": {"stable_charges_in_HSE06": [1, 0, -1], "charge_transition_levels": [{"transition": "(+1/0)", "above_valence_band_eV": {"HSE06": 0.67, "PBE0": 1.05, "r2SCAN": -0.02, "r2SCAN_in_the_large_cell": -0.01}, "below_conduction_band_in_HSE06_eV": 3.51}, {"transition": "(0/-1)", "above_valence_band_eV": {"HSE06": 0.98, "PBE0": 1.36, "r2SCAN": 0.4, "r2SCAN_in_the_large_cell": 0.41}, "below_conduction_band_in_HSE06_eV": 3.21}]}}, "states": [{"method": "HSE06", "charge": 1, "stable_for_fermi_levels_eV": [0.0, 0.69], "net_spin_μB": 2, "structure": "One Zn lies on a 4-fold site of Ga, with 4 O at 1.85 to 2.02 Å. One Al lies on a 6-fold site of Ga, with 6 O at 1.87 to 1.99 Å. Those two atoms are 3.56 Å apart. Its largest moments, in μB, are 0.72 on O, 0.70 on O, 0.25 on O and 0.21 on O.", "energy_eV": {"HSE06": 3710.054}, "of_which_Kumagai_Oba_correction_eV": 0.086, "nearest_atoms": ["Zn -1.57 0.76 -0.35", "Al 1.57 -0.76 0.35", "O -1.89 0.77 -2.18", "O 1.76 -2.19 -0.84", "O 1.72 0.70 -0.82", "O 3.37 -0.75 0.94", "O -2.86 0.77 1.04", "O -0.38 -0.80 0.14", "O 1.35 -2.22 1.68", "O 1.36 0.71 1.67", "O -0.45 2.33 0.15", "O -0.95 2.29 2.46", "O -0.96 -0.75 2.48"], "next_state_found": {"method": "HSE06", "higher_by_eV": {"HSE06": 0.06}, "net_spin_μB": 2, "structure": "One Zn lies on a 4-fold site of Ga, with 4 O at 1.87 to 1.98 Å. One Al lies on a 6-fold site of Ga, with 6 O at 1.87 to 1.99 Å. Those two atoms are 3.44 Å apart. Its largest moments, in μB, are 0.87 on O, 0.69 on O and 0.24 on O."}}, {"method": "HSE06", "charge": 0, "stable_for_fermi_levels_eV": [0.69, 0.96], "net_spin_μB": 1, "structure": "One Zn lies on a 4-fold site of Ga, with 4 O at 1.89 to 2.03 Å. One Al lies on a 6-fold site of Ga, with 6 O at 1.87 to 1.99 Å. Those two atoms are 3.52 Å apart. Its largest moments, in μB, are 0.73 on O.", "energy_eV": {"HSE06": 3710.74}, "of_which_Kumagai_Oba_correction_eV": 0, "nearest_atoms": ["Zn -1.53 0.79 -0.35", "Al 1.53 -0.79 0.35", "O 1.73 0.64 -0.84", "O 1.72 -2.23 -0.84", "O -1.94 0.73 -2.19", "O 3.32 -0.79 0.94", "O -0.42 2.31 -0.02", "O -2.88 0.73 1.03", "O -0.42 -0.84 0.12", "O 1.30 0.66 1.67", "O 1.31 -2.26 1.67"], "next_state_found": {"method": "HSE06", "higher_by_eV": {"HSE06": 0.11}, "net_spin_μB": 1, "structure": "One Zn lies on a 6-fold site of Ga, with 6 O at 1.97 to 2.22 Å. One Al lies on a 6-fold site of Ga, with 6 O at 1.88 to 1.99 Å. Those two atoms are 3.20 Å apart. Its largest moments, in μB, are 0.84 on O."}}, {"method": "HSE06", "charge": -1, "stable_for_fermi_levels_eV": [0.96, 4.18], "net_spin_μB": 0, "structure": "One Zn lies on a 6-fold site of Ga, with 6 O at 2.00 to 2.24 Å. One Al lies on a 6-fold site of Ga, with 6 O at 1.84 to 2.04 Å. Those two atoms are 3.01 Å apart.", "energy_eV": {"HSE06": 3711.698}, "of_which_Kumagai_Oba_correction_eV": 0.208, "nearest_atoms": ["Zn 0.01 1.51 -0.05", "Al -0.01 -1.51 0.05", "O 0.37 -0.16 -1.15", "O -1.88 -1.52 -0.29", "O 0.30 -3.00 -1.10", "O -0.16 -0.15 1.45", "O 1.85 -1.55 0.69", "O -1.98 1.53 -0.32", "O 0.41 3.14 -1.18", "O -0.18 -3.01 1.41", "O 1.94 1.52 0.77", "O -0.16 3.15 1.47"], "next_state_found": {"method": "HSE06", "higher_by_eV": {"HSE06": 0.04}, "net_spin_μB": 0, "structure": "One Zn lies on a 4-fold site of Ga, with 4 O at 1.92 to 1.97 Å. One Al lies on a 6-fold site of Ga, with 6 O at 1.81 to 2.04 Å. Those two atoms are 3.30 Å apart."}}], "search": {"charges_tried": [-3, -2, -1, 0, 1, 2], "r2SCAN_relaxations_in_the_small_cell": 307, "r2SCAN_relaxations_in_the_main_cell": 27, "HSE06_relaxations": 20}, "host_crystal": {"lattice": "relaxed in r²SCAN", "primitive_cell_Å": ["0.0000 3.0389 0.0000", "-1.3883 0.0000 5.6397", "6.1273 -1.5195 0.0024"], "atoms_Å": ["Ga 0.7000 0.0000 1.6630", "Ga 4.0390 1.5195 3.9792", "Ga 3.9246 0.0000 1.0480", "Ga 0.8144 1.5195 4.5941", "O 1.1667 0.0000 3.4363", "O 3.5723 1.5195 2.2059", "O 2.0360 0.0000 0.3591", "O 2.7030 1.5195 5.2830", "O 5.0319 0.0000 4.2674", "O -0.2929 1.5195 1.3748"], "static_permittivity_in_r2SCAN_xx_yy_zz": [10.2, 10.4, 12.2], "supercells": {"small": {"atoms": 80, "nearest_image_Å": 9.5}, "main": {"atoms": 170, "nearest_image_Å": 12.6, "matrix": [[-2, -2, -1], [-4, 1, 0], [1, -1, -2]], "k_point": [0.23, -0.188, -0.083]}, "large": {"atoms": 340, "nearest_image_Å": 16.3}}}, "notes_on_the_results": {"notes_with_values_in_HSE06_unless_they_name_another_method": ["In HSE06 the host traps a hole by itself, 0.24 eV from the band's edge, so a further one that a defect holds no more than 0.05 eV deeper isn't counted."]}, "run_times": ["search of many r²SCAN relaxations, four at a time, in the small cell, 8 runs (80 atoms): 544 to 2,195 s each on 16 vCPUs (AMD EPYC, Intel Xeon).", "r²SCAN relaxation, in the main cell, 28 runs: 52 to 334 s each on 8 vCPUs (AMD EPYC, Intel Xeon).", "HSE06 band edges, in the primitive cell (10 atoms): 16 s on 32 vCPUs (AMD EPYC).", "r²SCAN band edges, in the primitive cell, 2 runs (10 atoms): 4 to 44 s each on 32 vCPUs (AMD EPYC).", "HSE06 relaxation, in the main cell, 21 runs: 6 to 39 s each on one H100.", "r²SCAN relaxation, in the large cell: 58 s on 32 vCPUs (AMD EPYC).", "r²SCAN relaxation, in the large cell, 4 runs: 6 to 12 s each on one H100.", "PBE0 relaxation, in the main cell, 5 runs: 6 to 11 s each on one H100.", "PBE0 band edges, in the primitive cell (10 atoms): 13 s on 32 vCPUs (AMD EPYC)."]}